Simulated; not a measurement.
{"formula": "NbFeGe", "space_group": "Amm2", "property": "surface energy and work function", "of": {"face": "(1 2 0)", "termination": "half a plane of Fe, with Nb at 0.28 Å beneath it as cut"}, "method": {"name": "r²SCAN on a slab", "program": "dft", "known_error": "In our r²SCAN tests on four faces of Fe and Ni, work functions were 0.25 to 1.0 eV too low, and Fe's mean surface energy matched measurement; other magnets' are untested."}, "notes": ["The slab was started in the crystal's magnetic order, and no other was tried at the face.", "The surface stress is rough: in our test on one face of a metal, it went from 0.8 to 1.9 N/m with the mesh and the thickness.", "The moments are sizes, for each element's outermost atoms, however deep those lie. Each is within a sphere whose radius is about 0.4 of its atom's shortest bond, so a change in that bond at the face changes the value by that alone.", "The cut leaves half of one plane on each side, and a face that ends in a whole plane can have very different values.", "The cut breaks 20.5 Nb–Fe (2.82 to 2.97 Å), 13.7 Nb–Ge (2.64 to 2.67 Å), 9.1 Fe–Ge (2.43 to 2.50 Å), 9.1 Nb–Nb (3.43 to 3.44 Å) and 4.6 Fe–Fe (2.85 to 2.92 Å) bonds per nm², for the two new faces together.", "The slab is bare and stoichiometric. A learned potential (PET-OMat) chose its cut and starting positions, from which r²SCAN relaxed it. A reconstruction may have been missed, and no other thickness was tried.", "The remaining notes are on the crystal's structure and ground state.", "r²SCAN puts the magnetic metals Cr, Fe and Co too low in energy beside many of their compounds, so one that has been made can seem unstable, most of all where that element is among its competing phases.", "r²SCAN can give a metal moments that are too large, or that the real one lacks, and can choose the wrong order."], "structure": {"cell": {"a": 3.553, "b": 11.305, "c": 6.566}, "sites": [["Nb", "2a", 0, 0, 0], ["Nb", "4d", 0, 0.204, 0.3844], ["Fe", "2b", 0.5, 0, 0.3408], ["Fe", "4e", 0.5, 0.129, 0.714], ["Ge", "2a", 0, 0, 0.5929], ["Ge", "4e", 0.5, 0.1654, 0.0888]], "relaxed_in": "r²SCAN", "starting_structure": "a calculated one from the Materials Project", "slab": {"atoms": 72, "thickness_A": 12.0, "surface_cell": {"a": 6.57, "b": 13.35, "gamma": 90.0}}}, "values": {"surface_energy_J_per_m2": 2.14, "work_function_eV": 3.75, "tensile_surface_stress_averaged_over_directions_N_per_m": -0.2, "outer_atoms_move_out_from_slab_middle_A": {"Fe": -0.27}, "moment_within_spheres_of_topmost_atoms_μB": {"Fe": 2.76}, "their_moment_within_spheres_in_the_crystal_μB": {"Fe": 2.41}}, "ground_state": {"method": "r²SCAN", "program": "dft", "energy_above_hull_meV_per_atom": 19, "magnetic_order": "antiferromagnetic"}, "notes_on_the_results": {"notes": ["Another cut of this face gives 2.14 J/m², as the mean of its two sides.", "The remaining notes are on the crystal's structure and ground state.", "The crystal's structure is within 0.1 Å of space group P-62m.", "The crystal's relaxation began in space group Ima2 with 18 atoms in the primitive cell, and ended within 0.03 Å of the higher symmetry of space group Amm2.", "The crystal lies 19 meV per atom above another structure of this formula, one from our own calculations in space group P4/nmm."]}, "run_times": {"this_property": ["The learned potential PET-OMat, first guess at the structure, which DFT may not use (36 atoms): 11 s on 4 vCPUs (Intel Xeon).", "The learned potential PET-OMat, screening and relaxations of candidate slabs, 3 runs (at most 96 atoms): from 2.0 min (1 face) to 3.4 min (5 faces) on 16 vCPUs (AMD EPYC), summing to 8.1 min.", "r²SCAN relaxation in a fixed cell, 3 runs (spin-polarised, cell with vacuum): from 2.4 min (36 atoms, 36 k-points, 5 steps) to 6.7 min (72 atoms, 18 k-points, 7 steps) on 16 vCPUs (AMD EPYC), summing to 16 min.", "r²SCAN relaxation in a fixed cell, 4 runs (72 atoms, 18 k-points, spin-polarised, cell with vacuum): from 10 s (6 steps) to 31 s (12 steps) on one H100 GPU, summing to 80 s.", "r²SCAN single point, 7 runs (spin-polarised): from 10 s (72 atoms, 40 k-points, cell with vacuum) to 20 s (72 atoms, 45 k-points, cell with vacuum) on one H100 GPU, summing to 1.7 min.", "r²SCAN single point, 4 runs (spin-polarised): from 2.8 min (36 atoms, 72 k-points, cell with vacuum) to 4.7 min (72 atoms, 216 k-points) on 16 vCPUs (AMD EPYC), summing to 15 min.", "Together these used 10 vCPU-hours and 3.0 min of an H100.", "These runs were for 7 cuts of its faces together."]}}